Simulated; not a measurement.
{"formula": "ZnBe3Te4", "space_group": "P-43m", "property": "surface energy and band edges", "of": {"face": "(2 1 0)", "terminations": ["half a plane of Be, with Te at 0.72 Å beneath it as cut", "Te, with half a plane of Be at 0.62 Å and Te at 1.24 Å beneath it as cut"]}, "method": {"name": "r²SCAN on a slab", "program": "dft"}, "notes": ["The cut isn't flat, but goes round some atoms.", "The cut breaks 6.7 Be–Te (2.47 Å) and 4.0 Zn–Te (2.60 Å) bonds per nm², for the two new faces together.", "The slab's two sides differ, so its energy and stress are their means, and any pair of numbers is in the order of the terminations.", "The slab is bare and stoichiometric. A learned potential (PET-OMat) chose its cut.", "The values leave out spin–orbit coupling.", "The remaining notes are on the crystal's structure and ground state.", "The gap in r²SCAN is typically 20 to 30% too narrow, by our tests.", "With spin–orbit coupling a gap in r²SCAN is usually too narrow, so it needn't be nearer the real one than the gap without."], "caution": "Some of these results are doubtful; see the notes after them.", "values": {"mean_surface_energy_J_per_m2": null, "ionisation_energy_eV": null, "electron_affinity_eV": null}, "structure": {"cell": {"a": 5.777}, "sites": [["Zn", "1a", 0, 0, 0], ["Be", "3c", 0, 0.5, 0.5], ["Te", "4e", 0.2595, 0.2595, 0.2595]], "relaxed_in": "r²SCAN", "starting_structure": "a calculated one, made by putting other elements into a structure from the Materials Project or the Crystallography Open Database and relaxing it with the learned potential PET-OMat", "slab": {"atoms": 48, "thickness_A": 15.5, "surface_cell": {"a": 5.78, "b": 12.92, "gamma": 90.0}}}, "ground_state": {"method": "r²SCAN", "program": "dft", "energy_above_hull_meV_per_atom": 17, "magnetic_order": "none"}, "notes_on_the_results": {"notes": ["As cut, the slab has an electric field inside, from a polar cut or from charge that passes between its sides, and it wasn't relaxed. Another termination of this face needn't have one. Such a field tilts a slab's levels, and makes its energy depend on its thickness. So its figures are unreliable, and none is given as a value."], "on_the_method": {"known_error": "None applies, since it gives no value."}}, "run_times": {"this_property": ["The learned potential PET-OMat, first guess at the structure, which DFT may not use (8 atoms): 7 s on 4 vCPUs (Intel Xeon).", "The learned potential PET-OMat, screening and relaxations of candidate slabs, 4 runs (at most 128 atoms): from 41 s (1 face) to 2.7 min (9 faces) on 16 vCPUs, summing to 6.0 min.", "r²SCAN single point, 12 runs: from 21 s (40 atoms, 12 k-points, cell with vacuum) to 5.4 min (96 atoms, 21 k-points, cell with vacuum) on 16 vCPUs (AMD EPYC), summing to 23 min.", "r²SCAN single point, 11 runs: from 8 s (8 atoms, 72 k-points) to 1.7 min (8 atoms, 1,300 k-points) on 4 vCPUs (AMD EPYC), summing to 5.5 min.", "r²SCAN relaxation in a fixed cell, 6 runs (cell with vacuum): from 12 s (24 atoms, 9 k-points, 4 steps) to 2.4 min (96 atoms, 4 k-points, 6 steps) on 16 vCPUs (AMD EPYC), summing to 4.7 min.", "r²SCAN single point with band energies, 3 runs (cell with vacuum): from 43 s (32 atoms, 16 k-points, bands at 20 k-points) to 3.5 min (96 atoms, 4 k-points, bands at 12 k-points) on 16 vCPUs (AMD EPYC), summing to 5.3 min.", "r²SCAN single point with band energies, 2 runs (8 atoms, bands at 1 k-point): 6 s (54 k-points) and 6 s (32 k-points) on 4 vCPUs (AMD EPYC).", "HSE06 single point (8 atoms, 54 k-points): 9 s on 16 vCPUs (AMD EPYC).", "HSE06 single point, 2 runs (24 atoms, cell with vacuum): 3.9 min (9 k-points) and 4.0 min (6 k-points) on 16 vCPUs (AMD EPYC).", "HSE06 single point (64 atoms, 2 k-points, cell with vacuum): 40 min on 32 vCPUs (AMD EPYC).", "Together these used 34 vCPU-hours.", "These runs were for 6 cuts of its faces together."]}}